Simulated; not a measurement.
{"material": "amorphous C₅₃H₄₇ at 1.715 g/cm³", "family": "covalent amorphous films", "design": {"base": "C", "second": "H", "second_percent": 47, "third": null, "third_percent": 0, "fourth": null, "fourth_percent": 0, "packing": 74}, "nominal_atomic_percent": {"C": 53.0, "H": 47.0}, "method": "One cell of this glass, which learned potentials quenched from the melt and DFT then relaxed. One cell's values scatter about the glass's. Springs hindered gas molecules from forming while it was hot, and where there is Si they also hinder any O from bonding to C or H. The density is an input. So fast a quench leaves far more dangling bonds than a real film has, and the composition may really crystallise or unmix. VASP then calculated the cells in r²SCAN+rVV10 at one k-point, without spin. A cell counts as relaxed if no force is over 0.15 eV/Å. A learned potential proposes how the ions follow a strain or a field, and directions in which it slides are pinned. That can leave one cell's modulus a fifth too high. The moduli are Voigt's averages, an upper bound. Neighbours are counted within 0.4 Å of the sum of their covalent radii but not across four-membered rings, and their means are over the atoms other than hydrogen. The mean bond length averages each kind of bond's median, and leaves out bonds to hydrogen. The formation energy is from the elements' crystals and molecules, whose runs had their own cutoff and k-meshes, with no correction. The electrons' responses are plain r²SCAN's. The spectrum is of independent electrons on a finer mesh, with the empty bands raised by HSE06's shift. The index is at 633 nm, from ε∞ in a finite field, with that spectrum's dispersion. A defect's absorption can pull a cell's index below √ε∞.", "check_against_measurements": {"summary": "Against measurements on deposited films, at their measured densities, this method's mean error, and its root-mean-square error in a change, were: Young's modulus 15% high and 31% (9 cases, and 4 with no value); index 31% high and 76% (10 cases, and 7 with no value); dielectric constant κ 4% low and 23% (13 cases, and 1 with no value). Over amorphous materials of all sorts, they were 1% high and 2% for 50 bond lengths, and 1% high and 13% for 53 coordination numbers. The index did no better than predicting no change. No formation energy or thermal conductivity was compared.", "properties": {"Young's modulus": {"bar": "missed, with an error in a change of 31%, against a bar of 22% and 143% for predicting no change", "least_change_taken_as_resolved": "37%"}, "dielectric constant κ": {"bar": "missed, with an error in a change of 23%, against a bar of 15% and 40% for predicting no change", "least_change_taken_as_resolved": "27%"}, "mean bond length": {"bar": "missed, with an error in a change of 2.7% among films, against a bar of 2% and 22% for predicting no change", "least_change_taken_as_resolved": "4%"}, "mean coordination number": {"bar": "missed, with an error in a change of 13% (15% among films), against a bar of 10% and 69% for predicting no change", "least_change_taken_as_resolved": "17%"}}, "failed": {"refractive index": "an error in a change of 76%, against a bar of 3.5% and 18% for predicting no change"}}, "atoms_in_the_cell": {"C": 79, "H": 70}, "density_g_per_cm3": 1.715, "youngs_modulus_gpa": 76.245, "mean_coordination": 3.443, "mean_bond_length_angstrom": 1.483, "formation_energy_ev_per_atom": 0.102, "pressure_gpa": 7.197, "bulk_modulus_gpa": 71.943, "shear_modulus_gpa": 28.807, "hse06_gap_between_levels_at_gamma_ev": 0.199, "failures": ["It gave no response to a field. Its gap in r²SCAN is under 0.25 eV, which is too narrow for a finite field."], "structure_from_the_learned_potential": {"cubic_cell_side_angstrom": 9.957, "positions_angstrom": {"C": [[0.662, 9.894, 5.321], [6.577, 0.009, 1.092], [8.84, 5.838, 1.107], [0.049, 7.119, 8.871], [3.137, 7.447, 2.266], [6.383, 5.188, 0.694], [0.321, 2.217, 0.988], [1.736, 7.406, 6.926], [3.86, 1.994, 0.194], [6.335, 7.096, 7.322], [4.707, 7.35, 4.114], [7.164, 7.565, 4.512], [0.641, 5.842, 9.466], [2.593, 3.87, 1.557], [5.417, 0.568, 3.341], [4.646, 2.459, 8.836], [4.5, 7.346, 2.749], [7.788, 9.258, 8.571], [4.826, 3.126, 3.687], [8.027, 0.184, 0.949], [7.641, 1.701, 6.845], [3.797, 7.974, 9.82], [8.71, 4.082, 9.28], [0.453, 1.738, 9.605], [8.315, 4.136, 6.779], [5.903, 7.332, 4.904], [1.623, 3.853, 6.925], [0.355, 1.492, 2.103], [5.178, 6.084, 0.75], [2.86, 7.681, 0.946], [3.796, 3.021, 1.333], [4.58, 9.406, 9.922], [3.197, 8.442, 8.478], [1.815, 9.013, 8.602], [5.516, 6.925, 1.914], [3.059, 7.569, 7.271], [0.787, 0.074, 2.096], [3.79, 4.042, 4.299], [7.576, 7.792, 3.117], [6.03, 2.275, 1.719], [8.192, 9.263, 7.151], [4.595, 1.326, 5.521], [7.253, 4.399, 5.709], [8.319, 0.439, 6.452], [5.46, 7.189, 6.301], [6.007, 9.186, 0.192], [9.429, 0.851, 5.486], [4.211, 9.58, 8.427], [3.624, 7.254, 4.982], [4.895, 1.688, 4.248], [9.595, 0.854, 9.004], [1.319, 6.947, 5.615], [2.298, 7.135, 4.548], [2.064, 7.288, 3.207], [1.982, 0.619, 4.969], [2.754, 3.642, 7.861], [0.865, 8.013, 7.967], [9.392, 5.172, 0.064], [3.705, 2.711, 7.642], [1.216, 2.568, 6.303], [6.723, 8.467, 9.152], [4.043, 7.275, 6.311], [5.581, 0.837, 1.819], [0.115, 6.374, 5.393], [7.471, 5.946, 1.353], [8.825, 1.266, 4.139], [7.761, 4.459, 8.138], [2.273, 1.746, 5.918], [9.768, 2.15, 3.324], [6.031, 7.399, 8.666], [4.278, 0.644, 0.918], [3.581, 1.958, 6.395], [4.827, 2.988, 2.194], [8.682, 2.73, 6.651], [6.887, 6.893, 2.168], [9.76, 5.476, 4.259], [4.839, 6.879, 9.434], [8.451, 0.139, 9.453], [9.827, 2.169, 6.162]], "H": [[9.247, 3.053, 2.997], [0.107, 8.601, 7.476], [4.284, 5.506, 0.96], [7.376, 7.1, 7.049], [2.806, 4.228, 8.771], [0.787, 4.322, 7.421], [8.549, 0.369, 3.588], [0.678, 9.613, 1.102], [4.894, 0.309, 5.786], [0.562, 5.491, 3.485], [2.835, 1.826, 9.831], [1.056, 7.325, 2.821], [0.218, 9.415, 2.784], [7.48, 5.499, 8.19], [2.022, 3.984, 0.645], [4.313, 6.183, 8.774], [0.111, 3.273, 1.103], [2.783, 3.642, 4.226], [6.295, 3.985, 6.026], [6.834, 3.892, 8.228], [1.157, 5.276, 8.711], [9.186, 4.744, 6.594], [1.831, 9.902, 2.374], [9.475, 6.573, 1.591], [6.733, 1.873, 6.25], [7.298, 1.659, 7.884], [1.564, 9.326, 9.604], [3.821, 4.999, 3.788], [8.616, 8.365, 6.73], [5.055, 9.421, 7.76], [4.776, 9.659, 3.491], [7.895, 1.805, 4.327], [9.376, 6.409, 6.22], [1.362, 6.069, 0.29], [1.913, 4.565, 6.14], [9.741, 4.45, 4.639], [9.473, 3.444, 8.848], [2.763, 9.82, 5.033], [1.814, 7.799, 0.725], [9.858, 0.679, 7.98], [8.784, 5.635, 3.809], [1.173, 2.221, 8.95], [7.319, 8.817, 2.847], [0.856, 9.417, 6.264], [8.58, 9.348, 1.457], [9.113, 6.813, 8.32], [3.72, 0.545, 8.168], [9.609, 7.738, 9.679], [8.344, 1.11, 1.403], [5.798, 3.561, 3.943], [6.167, 4.354, 1.35], [5.427, 1.744, 8.592], [5.135, 3.402, 9.08], [8.18, 3.444, 0.033], [7.534, 3.934, 4.766], [4.005, 4.225, 5.351], [2.021, 1.003, 3.953], [3.436, 0.423, 1.574], [2.863, 4.857, 1.925], [7.111, 5.451, 5.525], [0.611, 2.516, 3.973], [6.902, 2.456, 2.353], [6.39, 0.262, 3.732], [6.296, 2.502, 0.69], [1.797, 9.92, 7.996], [7.952, 7.616, 5.241], [0.441, 9.091, 4.625], [6.57, 4.796, 9.677], [8.659, 7.713, 3.04], [1.917, 3.441, 2.292]]}}, "structure_relaxed_by_dft": {"cubic_cell_side_angstrom": 9.957, "positions_angstrom": {"C": [[0.657, 9.9, 5.323], [6.589, 9.944, 1.1], [8.833, 5.806, 1.112], [0.063, 7.127, 8.896], [3.112, 7.422, 2.244], [6.365, 5.143, 0.703], [0.317, 2.185, 0.956], [1.73, 7.452, 6.905], [3.85, 1.964, 0.24], [6.343, 7.086, 7.281], [4.702, 7.41, 4.086], [7.172, 7.586, 4.473], [0.64, 5.828, 9.464], [2.55, 3.836, 1.612], [5.452, 0.562, 3.378], [4.641, 2.45, 8.887], [4.48, 7.339, 2.721], [7.767, 9.247, 8.542], [4.831, 3.132, 3.722], [8.027, 0.231, 0.906], [7.619, 1.722, 6.808], [3.797, 7.956, 9.801], [8.704, 4.06, 9.273], [0.454, 1.709, 9.571], [8.308, 4.16, 6.776], [5.905, 7.394, 4.873], [1.631, 3.859, 6.936], [0.383, 1.481, 2.084], [5.166, 6.06, 0.72], [2.839, 7.636, 0.919], [3.762, 2.982, 1.387], [4.578, 9.37, 9.953], [3.203, 8.461, 8.471], [1.822, 9.034, 8.599], [5.492, 6.9, 1.893], [3.056, 7.623, 7.24], [0.809, 0.055, 2.103], [3.816, 4.077, 4.341], [7.561, 7.814, 3.066], [6.012, 2.257, 1.746], [8.164, 9.267, 7.117], [4.611, 1.328, 5.556], [7.242, 4.425, 5.709], [8.308, 0.454, 6.426], [5.474, 7.262, 6.27], [6.015, 9.156, 0.207], [9.424, 0.864, 5.465], [4.215, 9.596, 8.456], [3.626, 7.315, 4.955], [4.905, 1.688, 4.279], [9.605, 0.821, 8.962], [1.31, 6.977, 5.602], [2.29, 7.161, 4.534], [2.046, 7.282, 3.19], [2.003, 0.604, 4.997], [2.767, 3.666, 7.885], [0.86, 8.033, 7.981], [9.392, 5.149, 0.065], [3.714, 2.72, 7.684], [1.223, 2.57, 6.303], [6.719, 8.448, 9.145], [4.048, 7.36, 6.287], [5.595, 0.815, 1.844], [0.111, 6.385, 5.38], [7.459, 5.91, 1.353], [8.851, 1.296, 4.109], [7.747, 4.447, 8.142], [2.288, 1.755, 5.922], [9.83, 2.164, 3.311], [6.037, 7.384, 8.645], [4.284, 0.607, 0.962], [3.597, 1.97, 6.42], [4.805, 2.977, 2.23], [8.679, 2.748, 6.629], [6.872, 6.874, 2.149], [9.759, 5.46, 4.259], [4.842, 6.851, 9.396], [8.456, 0.114, 9.417], [9.83, 2.178, 6.161]], "H": [[9.332, 3.084, 2.988], [0.083, 8.62, 7.513], [4.252, 5.496, 0.914], [7.386, 7.008, 7.014], [2.795, 4.256, 8.796], [0.784, 4.319, 7.43], [8.566, 0.402, 3.548], [0.727, 9.576, 1.113], [4.938, 0.316, 5.838], [0.611, 5.4, 3.533], [2.827, 1.788, 9.863], [1.033, 7.298, 2.805], [0.211, 9.411, 2.787], [7.45, 5.484, 8.224], [1.991, 3.948, 0.686], [4.32, 6.147, 8.731], [0.081, 3.24, 1.07], [2.796, 3.703, 4.268], [6.277, 4.028, 6.04], [6.829, 3.858, 8.22], [1.142, 5.27, 8.689], [9.178, 4.777, 6.605], [1.844, 9.885, 2.424], [9.458, 6.549, 1.604], [6.724, 1.889, 6.187], [7.257, 1.7, 7.842], [1.585, 9.356, 9.605], [3.874, 5.032, 3.822], [8.626, 8.38, 6.704], [5.056, 9.473, 7.774], [4.813, 9.649, 3.542], [7.927, 1.852, 4.285], [9.374, 6.397, 6.214], [1.379, 6.026, 0.287], [1.914, 4.573, 6.145], [9.634, 4.455, 4.674], [9.462, 3.421, 8.822], [2.777, 9.794, 5.092], [1.793, 7.753, 0.679], [9.865, 0.635, 7.938], [8.828, 5.676, 3.73], [1.2, 2.181, 8.927], [7.266, 8.828, 2.779], [0.82, 9.424, 6.278], [8.643, 9.503, 1.491], [9.101, 6.848, 8.362], [3.715, 0.568, 8.234], [9.654, 7.735, 9.729], [8.283, 1.223, 1.265], [5.816, 3.553, 3.963], [6.114, 4.337, 1.386], [5.439, 1.75, 8.634], [5.117, 3.399, 9.141], [8.178, 3.421, 0.031], [7.511, 3.945, 4.766], [4.039, 4.257, 5.395], [2.073, 0.958, 3.968], [3.447, 0.374, 1.626], [2.83, 4.835, 1.949], [7.116, 5.481, 5.514], [0.686, 2.493, 3.967], [6.889, 2.459, 2.373], [6.432, 0.274, 3.773], [6.278, 2.499, 0.717], [1.804, 9.934, 7.976], [7.972, 7.581, 5.198], [0.447, 9.091, 4.624], [6.555, 4.715, 9.7], [8.648, 7.755, 2.965], [1.864, 3.439, 2.357]]}}, "run_times": ["melt and quenches on learned NEPs in LAMMPS, and an anneal on PET-MAD-S 1.6, 6 runs (149 atoms): 5,995 to 11,237 s each on 4 vCPUs (AMD EPYC, Intel Xeon).", "r²SCAN+rVV10 relaxation in VASP, 6 runs (149 atoms): 522 to 1,133 s each on 16 vCPUs (AMD EPYC, Intel Xeon).", "r²SCAN response to a field in VASP, with no result, 3 runs: 68 to 4,943 s each on 16 vCPUs (AMD EPYC).", "r²SCAN+rVV10 elastic constants in VASP, 6 runs (149 atoms): 645 to 2,030 s each on 16 vCPUs (AMD EPYC, Intel Xeon).", "HSE06 levels in VASP, 4 runs (149 atoms): 99 to 549 s each on 16 vCPUs (AMD EPYC).", "r²SCAN optical spectrum in VASP, 4 runs (149 atoms): 360 to 650 s each on 16 vCPUs (AMD EPYC).", "r²SCAN response to a field in VASP (149 atoms): 1,701 s on 16 vCPUs (AMD EPYC).", "r²SCAN+rVV10 force constants in VASP (149 atoms): 612 s on 16 vCPUs (AMD EPYC)."]}